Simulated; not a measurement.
{"series": "the step H in the O vacancy + H on a nearby anion → the vacancy + H₂, in a cell of charge +2, at the O vacancy of amorphous Al₂O₃ in a stack of amorphous Al₂O₃ on amorphous SiO₂, by its depth at interface 1, amorphous Al₂O₃ under amorphous SiO₂", "what_changes": "its depth, and with it the local bonds and strain, which differ from site to site", "about": "These values are gathered from the members' own records, and the series may have further members that aren't given here. A pair of members is compared in the methods that have both. The methods disagree on it if two put it in opposite orders, each by more than any stated margin, and it's otherwise too close to tell if one is within that margin. Signs are counted likewise. A percentage is null where the mean size is within the margin. Agreement between methods doesn't show that they're right.", "quantities": [{"quantity": "the barrier from the start, in eV", "methods_and_checks": ["Plane-wave PAW DFT, with waves that fade out about a cutoff of 510 eV and end at 561, the one k-point (¼, ¼, ¼) and 0.01 eV of Gaussian smearing. A learned potential proposed each route, and r²SCAN and HSE06 each relaxed its ends and its elastic band, unless a member's note says otherwise. The other hybrids are single points on HSE06's path, and the other functionals on r²SCAN's. Each member has its own lowest route, so the partner atoms can differ, as well as what the series changes. A route has a start and an end. Each is this route's own local minimum, with the reactants or the products side by side, and their lowest form can lie well under it. Against 10 measured activation energies of H₂'s reaction with dangling bonds and of the H's loss, with zero-point terms, HSE06 was 0.35 eV off on average (16% of their size). That missed our marks, but beat predicting no change between like cases. The others' mean misses were: HISS 0.36 eV (17%), r²SCAN 0.39 eV (18%). At the Si and Ge of a channel, its barriers counted from H₂ in the gas were on average 0.33 eV too low (21%), and its energies to free an H atom 0.48 eV too high (18%). Some of the measured barriers count from H₂ dissolved in the oxide, which could move that first error by 0.1 eV (6%) either way. Those are all in Si, SiGe, SiC or SiO₂, and no other material's, passivant's or step's energy was checked."], "members": [{"member": "at a depth of 1.2 Å (O118, which was bonded to three Al)", "note": "In HSE06 the path passes a well of at least 0.42 eV, so it is more than one step, and only one of its tops was climbed. In r²SCAN the program warned that an end may lie above its minimum, which would make the barrier from it too low. In r²SCAN the path passes a well of at least 0.36 eV, so it is more than one step, and only one of its tops was climbed. In r²SCAN another route's start, with the reactants placed otherwise, lies 0.66 eV under this one's, so the barrier from there is that much higher.", "HSE06": 0.58, "HISS": 0.59, "r²SCAN": 0.53}, {"member": "at a depth of 2.1 Å (O98, which was bonded to three Al)", "note": "In HSE06 and r²SCAN the program warned that an end may lie above its minimum, which would make the barrier from it too low. In HSE06 and r²SCAN an atom over 5 Å away moves by over 0.4 Å between the ends, so the energies may include a change in the stack itself. In HSE06 the path dips at least 0.09 eV under its start on that side of the top, so the barrier from that dip is higher. In r²SCAN another route's start, with the reactants placed otherwise, lies 0.81 eV under this one's, so the barrier from there is that much higher.", "HSE06": 0.98, "HISS": 1.03, "r²SCAN": 0.99}, {"member": "at a depth of 2.6 Å (O194, which was bonded to three Al)", "note": "In HSE06 and r²SCAN the end's H₂ is stretched, so it is bound to the site and not free.", "HSE06": 0.39, "HISS": 0.44, "r²SCAN": 0.3}, {"member": "at a depth of 5.2 Å (O175, which was bonded to four Al)", "note": "In HSE06 O72 has left its own site at the end, and lies 1.0 Å from the vacancy's. So the vacancy has moved, and the energies that use the end include that move. In HSE06 and r²SCAN the program warned that an end may lie above its minimum, which would make the barrier from it too low. In HSE06 and r²SCAN an atom over 5 Å away moves by over 0.4 Å between the ends, so the energies may include a change in the stack itself.", "HSE06": 0.5}]}, {"quantity": "the reverse barrier, in eV", "methods_and_checks": ["Plane-wave PAW DFT, with waves that fade out about a cutoff of 510 eV and end at 561, the one k-point (¼, ¼, ¼) and 0.01 eV of Gaussian smearing. A learned potential proposed each route, and r²SCAN and HSE06 each relaxed its ends and its elastic band, unless a member's note says otherwise. The other hybrids are single points on HSE06's path, and the other functionals on r²SCAN's. Each member has its own lowest route, so the partner atoms can differ, as well as what the series changes. A route has a start and an end. Each is this route's own local minimum, with the reactants or the products side by side, and their lowest form can lie well under it. Against 10 measured activation energies of H₂'s reaction with dangling bonds and of the H's loss, with zero-point terms, HSE06 was 0.35 eV off on average (16% of their size). That missed our marks, but beat predicting no change between like cases. The others' mean misses were: HISS 0.36 eV (17%), r²SCAN 0.39 eV (18%). At the Si and Ge of a channel, its barriers counted from H₂ in the gas were on average 0.33 eV too low (21%), and its energies to free an H atom 0.48 eV too high (18%). Some of the measured barriers count from H₂ dissolved in the oxide, which could move that first error by 0.1 eV (6%) either way. Those are all in Si, SiGe, SiC or SiO₂, and no other material's, passivant's or step's energy was checked."], "members": [{"member": "at a depth of 1.2 Å (O118, which was bonded to three Al)", "note": "In HSE06 the path passes a well of at least 0.42 eV, so it is more than one step, and only one of its tops was climbed. In r²SCAN the program warned that an end may lie above its minimum, which would make the barrier from it too low. In r²SCAN the path passes a well of at least 0.36 eV, so it is more than one step, and only one of its tops was climbed. In r²SCAN another route's start, with the reactants placed otherwise, lies 0.66 eV under this one's, so the barrier from there is that much higher.", "HSE06": 0.5, "HISS": 0.53, "r²SCAN": 0.52}, {"member": "at a depth of 2.1 Å (O98, which was bonded to three Al)", "note": "In HSE06 and r²SCAN the program warned that an end may lie above its minimum, which would make the barrier from it too low. In HSE06 and r²SCAN an atom over 5 Å away moves by over 0.4 Å between the ends, so the energies may include a change in the stack itself. In HSE06 the path dips at least 0.09 eV under its start on that side of the top, so the barrier from that dip is higher. In r²SCAN another route's start, with the reactants placed otherwise, lies 0.81 eV under this one's, so the barrier from there is that much higher.", "HSE06": 1.04, "HISS": 1.13, "r²SCAN": 1.06}, {"member": "at a depth of 2.6 Å (O194, which was bonded to three Al)", "note": "In HSE06 and r²SCAN the end's H₂ is stretched, so it is bound to the site and not free.", "HSE06": 0.08, "HISS": 0.13, "r²SCAN": 0.08}, {"member": "at a depth of 5.2 Å (O175, which was bonded to four Al)", "note": "In HSE06 O72 has left its own site at the end, and lies 1.0 Å from the vacancy's. So the vacancy has moved, and the energies that use the end include that move. In HSE06 and r²SCAN the program warned that an end may lie above its minimum, which would make the barrier from it too low. In HSE06 and r²SCAN an atom over 5 Å away moves by over 0.4 Å between the ends, so the energies may include a change in the stack itself."}]}, {"quantity": "the reaction energy, in eV", "methods_and_checks": ["Plane-wave PAW DFT, with waves that fade out about a cutoff of 510 eV and end at 561, the one k-point (¼, ¼, ¼) and 0.01 eV of Gaussian smearing. A learned potential proposed each route, and r²SCAN and HSE06 each relaxed its ends and its elastic band, unless a member's note says otherwise. The other hybrids are single points on HSE06's path, and the other functionals on r²SCAN's. Each member has its own lowest route, so the partner atoms can differ, as well as what the series changes. A route has a start and an end. Each is this route's own local minimum, with the reactants or the products side by side, and their lowest form can lie well under it. Against 10 measured activation energies of H₂'s reaction with dangling bonds and of the H's loss, with zero-point terms, HSE06 was 0.35 eV off on average (16% of their size). That missed our marks, but beat predicting no change between like cases. The others' mean misses were: HISS 0.36 eV (17%), r²SCAN 0.39 eV (18%). At the Si and Ge of a channel, its barriers counted from H₂ in the gas were on average 0.33 eV too low (21%), and its energies to free an H atom 0.48 eV too high (18%). Some of the measured barriers count from H₂ dissolved in the oxide, which could move that first error by 0.1 eV (6%) either way. Those are all in Si, SiGe, SiC or SiO₂, and no other material's, passivant's or step's energy was checked."], "members": [{"member": "at a depth of 1.2 Å (O118, which was bonded to three Al)", "note": "In HSE06 the path passes a well of at least 0.42 eV, so it is more than one step, and only one of its tops was climbed. In r²SCAN the program warned that an end may lie above its minimum, which would make the barrier from it too low. In r²SCAN the path passes a well of at least 0.36 eV, so it is more than one step, and only one of its tops was climbed. In r²SCAN another route's start, with the reactants placed otherwise, lies 0.66 eV under this one's, so the barrier from there is that much higher.", "HSE06": 0.09, "HISS": 0.07, "r²SCAN": 0.0}, {"member": "at a depth of 2.1 Å (O98, which was bonded to three Al)", "note": "In HSE06 and r²SCAN the program warned that an end may lie above its minimum, which would make the barrier from it too low. In HSE06 and r²SCAN an atom over 5 Å away moves by over 0.4 Å between the ends, so the energies may include a change in the stack itself. In HSE06 the path dips at least 0.09 eV under its start on that side of the top, so the barrier from that dip is higher. In r²SCAN another route's start, with the reactants placed otherwise, lies 0.81 eV under this one's, so the barrier from there is that much higher.", "HSE06": -0.06, "HISS": -0.1, "r²SCAN": -0.07}, {"member": "at a depth of 2.6 Å (O194, which was bonded to three Al)", "note": "In HSE06 and r²SCAN the end's H₂ is stretched, so it is bound to the site and not free.", "HSE06": 0.31, "HISS": 0.31, "r²SCAN": 0.23}, {"member": "at a depth of 5.2 Å (O175, which was bonded to four Al)", "note": "In HSE06 O72 has left its own site at the end, and lies 1.0 Å from the vacancy's. So the vacancy has moved, and the energies that use the end include that move. In HSE06 and r²SCAN the program warned that an end may lie above its minimum, which would make the barrier from it too low. In HSE06 and r²SCAN an atom over 5 Å away moves by over 0.4 Å between the ends, so the energies may include a change in the stack itself.", "HSE06": -0.79, "HISS": -0.83, "r²SCAN": -0.86}], "agreement": {"margin": 0.05, "all methods": {"on_each_member's_sign": {"agree": 3, "disagree": 0, "too_close_to_tell": 1}, "on_each_pair's_order": {"agree": 6, "disagree": 0}}, "HISS against HSE06": {"on_each_member's_sign": {"agree": 4, "disagree": 0}, "on_each_pair's_order": {"agree": 6, "disagree": 0}, "mean_difference": -0.025, "mean_absolute_difference_as_percent_of_the_mean_size": 8.0, "mean_absolute_difference_in_changes_between_members_as_percent_of_their_mean_size": 4.1}, "r²SCAN against HSE06": {"on_each_member's_sign": {"agree": 3, "disagree": 0, "too_close_to_tell": 1}, "on_each_pair's_order": {"agree": 6, "disagree": 0}, "mean_difference": -0.0625, "mean_absolute_difference_as_percent_of_the_mean_size": 20.0, "mean_absolute_difference_in_changes_between_members_as_percent_of_their_mean_size": 7.2}}}]}